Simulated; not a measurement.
{"formula": "Ba3Ta2Se8", "space_group": "P2", "property": "refractive index and optical absorption", "method": {"name": "r²SCAN+rVV10 by independent particles, moved to HSE06's gap, without excitons, local fields, phonons or spin–orbit coupling", "program": "dft", "known_error": "In our tests on 54 crystals with direct gaps over 1.2 eV, it missed the refractive index measured below the gap by 3% on average, while Abbe numbers were about a quarter too high, and absorption near the edge was often only half the measured."}, "notes": ["Coordinates of k are in the reciprocal axes of the conventional cell."], "caution": "Some of these results are doubtful; see the notes after them.", "values": {"refractive_index_at_long_wavelengths": 3.03, "electronic_permittivity": 9.16, "refractive_index_at_589_nm": 3.94, "refractive_index_at_589_nm_by_polarisation": {"perpendicular to the ab plane": 3.7, "along b": 3.87, "along a": 4.23}, "birefringence_at_long_wavelengths": 0.071, "birefringence_at_589_nm": 0.53, "abbe_number": null, "onset_of_direct_absorption_at_1_per_μm_eV": 1.41, "onset_above_band_gap_eV": 0.44, "onset_of_direct_absorption_at_10_per_μm_eV": 1.92, "direct_absorption_at_589_nm_per_μm": 24, "efficiency_of_an_ideal_solar_cell_0.5_μm_thick_by_direct_absorption_percent": 20.7}, "structure": {"cell": {"a": 12.582, "b": 7.115, "c": 13.006, "beta": 108.98}, "sites": [["Ba", "1a", 0, 0, 0], ["Ba", "2e", 0.0907, 0.9722, 0.3604], ["Ba", "2e", 0.2129, 0.4595, 0.6562], ["Ba", "2e", 0.3159, 0.4629, 0.0352], ["Ba", "2e", 0.452, 0.953, 0.3105], ["Ta", "1c", 0.5, 0.9999, 0], ["Ta", "1d", 0.5, 0.4325, 0.5], ["Ta", "2e", 0.2306, 0.9367, 0.8283], ["Ta", "2e", 0.2353, 0.4825, 0.3256], ["Se", "2e", 0.0751, 0.4616, 0.395], ["Se", "2e", 0.1054, 0.6992, 0.8488], ["Se", "2e", 0.123, 0.2213, 0.8474], ["Se", "2e", 0.1707, 0.9524, 0.6276], ["Se", "2e", 0.1721, 0.7091, 0.1846], ["Se", "2e", 0.2012, 0.2023, 0.2053], ["Se", "2e", 0.3238, 0.9497, 0.048], ["Se", "2e", 0.3462, 0.7087, 0.4832], ["Se", "2e", 0.347, 0.2067, 0.4936], ["Se", "2e", 0.4059, 0.7219, 0.8507], ["Se", "2e", 0.4099, 0.2169, 0.8495], ["Se", "2e", 0.4426, 0.4671, 0.297]], "relaxed_in": "r²SCAN+rVV10", "starting_structure": "a guess, made by putting other elements into another crystal's structure, and relaxing or resizing it with learned potentials"}, "ground_state": {"method": "r²SCAN+rVV10", "program": "dft", "energy_above_hull_meV_per_atom": 0, "magnetic_order": "none"}, "notes_on_the_results": {"notes": ["Every transition is moved up by 0.36 eV, which makes the least direct gap 1.21 eV, as in HSE06. The band gap in HSE06 is 0.97 eV, and without phonons nothing is absorbed between the two.", "The transition across r²SCAN+rVV10's least direct gap, at a point near k = (0.17, 0, −0.17), is forbidden or nearly so: its Kane energy 2|p|²/m is under 0.01 eV. The first transition at that point whose mean Kane energy is 1 eV or more lies 0.92 eV higher.", "Some polarisation reaches 1 per μm at 1.33 eV, and at 1.49 eV all of them do, a spread of 0.16 eV. The first polarisation lies along c and the last nearly perpendicular to the bc plane, 80° apart.", "Up to 8 eV, the mean ε₂, smoothed by 0.1 eV, has peaks of 10 at 2.3 eV and 7.5 at 6.0 eV.", "Light of 589 nm lies above the direct gap, so the index there is the real part of a complex one, which we haven't tested and which can change fast with the wavelength. The mean index doesn't rise from 656 nm to 486, where it is 3.87 and 3.13, so it has no Abbe number.", "Sunlight (AM1.5G) offers 49.7 mA/cm² above the band gap of 0.97 eV, of which a film 500 nm thick on a mirror, with no reflection at its front, absorbs 33.3 by direct transitions. With only the radiative loss of a perfect absorber with that gap, a film's efficiency would be 20.7%.", "Spin–orbit coupling, which is left out, narrows the least direct gap by 0.05 eV, and may move the onsets by as much.", "The onsets share the error of HSE06's gap. In our tests on 27 semiconductors to which it gave under 1 eV, HSE06 missed the measured gap by 0.2 eV on average.", "The remaining notes are on the crystal's structure and ground state.", "The crystal's relaxation began in space group P1 with 39 atoms in the primitive cell, and ended within 0.03 Å of the higher symmetry of space group P2.", "At its size, the gap in r²SCAN+rVV10 is typically 20 to 40% too narrow, by our tests, and can be under half the real one."]}, "run_times": {"this_property": ["HSE06 single point with band energies (39 atoms, 6 k-points, bands at 7 k-points): 3.9 min on 32 vCPUs (Intel Xeon).", "HSE06 single point (39 atoms, 6 k-points): 69 s on 32 vCPUs (Intel Xeon).", "r²SCAN+rVV10 single point with independent-particle optics (39 atoms, 36 k-points, 18-point k-mesh for the optics, 545 bands, k·p interpolation between the k-points): 4.2 min on 16 vCPUs (AMD EPYC).", "r²SCAN+rVV10 single point with independent-particle optics (39 atoms, 36 k-points, 1 k-point for the optics, 135 empty bands): 5.9 min on 16 vCPUs (AMD EPYC).", "Together these used 5.4 vCPU-hours."]}}